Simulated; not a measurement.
{"reaction": "Ni(MeCp)(allyl) → Ni(MeCp) + allyl", "what": "Loss of allyl from (allyl)(methylcyclopentadienyl)nickel as a radical, in the gas", "ligands": {"MeCp": "methylcyclopentadienyl", "allyl": "allyl"}, "about": "Each species is calculated as one uncharged molecule in vacuum, in its lowest form found, whatever its form in a real solid, liquid or vapour. Molecules are chosen to fill series, and some have never been made.", "series": ["Loss of allyl from M(MeCp)(allyl) as a radical, in the gas", "Loss of allyl from Ni(allyl)Z as a radical, in the gas"], "method": {"program": "The DFT code, in Gaussian basis sets, with all electrons and scalar relativity (X2C).", "structures": "Shapes, conformers and spins were searched with the learned potential OrbMol-v2. The lowest few of each spin were then relaxed in PBE0-D3(BJ), which also gave the harmonic vibrations. That used x2c-TZVPPall on C and H, and the energies' basis on other atoms.", "energies": "Single points on those structures, each with a search for lower electronic states, in x2c-TZVPPall (quadruple zeta from K on) with added diffuse functions, and with no counterpoise correction. Open shells are unrestricted, and so is a singlet where that lowers it. Each species has the spin that is lowest in ωB97M-V, which is the main method. ωB97M(2) is a double hybrid. Its second-order term can fail badly for a partly filled d shell, above all in the first row.", "CCSD(T)": "On restricted Hartree–Fock orbitals, in x2c-TZVPPall, plus MP2's change on going to x2c-QZVPPall with added diffuse functions. Hf to Hg instead have cc-pwCVTZ-PP and cc-pwCVQZ-PP, with core potentials. The valence is correlated, with any shells just under it, and the rest is frozen. It isn't extrapolated to a complete basis. Where CCSD(T)'s reference wasn't Hartree–Fock's lowest determinant, both runs of MP2 kept that reference, by maximum overlap. ", "thermal_terms": "An ideal gas at 1 bar, of rigid rotors with PBE0-D3(BJ)'s unscaled harmonic vibrations. The entropy of modes under about 100 cm⁻¹ is damped by Grimme's formula. Only one conformer counts, so entropies and free energies of floppy molecules are rough. All the methods share these terms, and the spin–orbit shift.", "charges_and_bond_orders": "Intrinsic charges and spin populations come from the DFT code's own form of intrinsic atomic orbitals, and bond orders are Wiberg–Mayer indices in similar orbitals.", "spin_orbit_coupling": "Only degenerate radicals' first-order lowering is counted, from their PBE0 orbitals, or for a free atom from the DFT code's built-in PBE atom."}, "check_against_measurements": "This reaction counts as unchecked, as the check had too few cases like it. On 30 measured transition metals' bond enthalpies (nearly all to F, Cl or methyl, and none of them to Zr or Hf), ωB97M-V is off by a mean of 18 kJ/mol (4.8%), and passes the marks that were set beforehand.", "check_of_the_search": "Of 139 random reactions that were searched again, with 2.5 times the effort and other random starts, 0 of 263 species and 2 of 32 saddles came out over 4 kJ/mol lower. The largest fall in a barrier was 41 kJ/mol (13%). The reaction enthalpies moved by a mean of 0.1 kJ/mol (0.04%). That leaves out 1 whose repeat hadn't ended.", "doubts": ["Some of these results are doubtful; see the notes after them."], "products_less_reactants": {"enthalpy_at_298_K_kJ_per_mol": {"ωB97M-V": 288.9, "PBE0-D3(BJ)": 295.3, "r²SCAN-D4": 352.1, "ωB97M(2)": 422.3, "CCSD(T)": 365.3}, "agreement": "The 5 values agree on its sign. They span 133 kJ/mol, or 46% of ωB97M-V's.", "its_parts_kJ_per_mol": {"ωB97M-V electronic energy": 301.8, "spin–orbit shift": 0.0, "PBE0-D3(BJ) zero-point energy": -16.9, "heating to 298 K": 3.9}, "PBE0-D3(BJ)_entropy_at_298_K_J_per_mol_K": 196, "ωB97M-V_Gibbs_energy_at_1_bar_kJ_per_mol": {"298 K": 230, "500 K": 190, "700 K": 150}, "D3(BJ)_dispersion's_part_of_PBE0's_value_kJ_per_mol": 14.7}, "the_broken_bond_in_PBE0-D3(BJ)": {"ligand": "allyl", "binds": "by 3 of its 3 possible donor atoms", "distances_Å": {"Ni–C": [1.918, 1.971, 1.977]}, "sum_of_those_bonds'_orders": 1.34, "ligand's_intrinsic_charge_e": -0.34, "ligand's_Bader_charge_e": -0.23, "electronic_energy_to_part_the_unrelaxed_fragments_kJ_per_mol": 362, "their_relaxation_afterwards_kJ_per_mol": {"the rest": -4, "the ligand": -49}}, "repeat_with_ωB97M-V's_structures": {"reaction": {"enthalpy_at_298_K_kJ_per_mol": {"ωB97M-V": 287.8, "PBE0-D3(BJ)": 293.9, "r²SCAN-D4": 348.9, "ωB97M(2)": 417.8}, "change_from_the_first_kJ_per_mol": {"ωB97M-V electronic energy": 0.3, "zero-point energy": -1.6}}}, "ceilings_on_the_rate": {"method": "A rough ceiling, as no path was searched: the equilibrium constant, times the rate at which the two products would rejoin if every collision of hard spheres 5 Å across did so, and at most kT/h. A barrier to rejoining, a change of spin or the need to line up makes the real rate lower, perhaps by powers of ten. It's the forward rate alone, in the high-pressure limit, so a small molecule at a reactor's pressure can be far slower, and a surface far faster. The rates aren't checked against measurements, and an error of 10 kJ/mol changes one 8-fold at 300 °C. The methods share their entropies, whose error can be tenfold too, and isn't in the spread.", "200 °C": {"log10_of_the_rate_per_s": {"ωB97M-V": -11.7, "PBE0-D3(BJ)": -12.4, "r²SCAN-D4": -18.7, "ωB97M(2)": -26.4, "CCSD(T)": -20.2}, "spread_across_methods_in_powers_of_ten": 14.7, "in_ωB97M-V": {"set_by": "the products' parting", "ΔH_kJ_per_mol": 288, "log10_of_the_prefactor_of_exp(−ΔH/RT)_per_s": 20.1}}, "300 °C": {"log10_of_the_rate_per_s": {"ωB97M-V": -6.2, "PBE0-D3(BJ)": -6.7, "r²SCAN-D4": -11.9, "ωB97M(2)": -18.3, "CCSD(T)": -13.1}, "spread_across_methods_in_powers_of_ten": 12.2, "in_ωB97M-V": {"set_by": "the products' parting", "ΔH_kJ_per_mol": 288, "log10_of_the_prefactor_of_exp(−ΔH/RT)_per_s": 20.0}}, "400 °C": {"log10_of_the_rate_per_s": {"ωB97M-V": -2.3, "PBE0-D3(BJ)": -2.8, "r²SCAN-D4": -7.2, "ωB97M(2)": -12.6, "CCSD(T)": -8.2}, "spread_across_methods_in_powers_of_ten": 10.3, "in_ωB97M-V": {"set_by": "the products' parting", "ΔH_kJ_per_mol": 287, "log10_of_the_prefactor_of_exp(−ΔH/RT)_per_s": 20.0}}}, "species": [{"species": "Ni(MeCp)(allyl)", "name": "(allyl)(methylcyclopentadienyl)nickel", "formula": "C9H12Ni", "spin": "singlet", "spins_tried": ["singlet", "triplet"], "starts_relaxed": {"by the learned potential": 66, "by DFT, until clearly higher": 5}, "in_PBE0-D3(BJ)": {"bonds_to_the_centre": [{"ligand": "MeCp", "count": 1, "binds": "by 5 of its 5 possible donor atoms", "distances_Å": {"Ni–C": [2.059, 2.077, 2.089, 2.145, 2.156]}, "sum_of_those_bonds'_orders": 0.86, "ligand's_intrinsic_charge_e": -0.54}, {"ligand": "allyl", "count": 1, "binds": "by 3 of its 3 possible donor atoms", "distances_Å": {"Ni–C": [1.918, 1.971, 1.977]}, "sum_of_those_bonds'_orders": 1.34, "ligand's_intrinsic_charge_e": -0.34}], "angles_degrees": {"MeCp–Ni–allyl": [175]}, "centre's_charge_e": {"intrinsic": 0.88, "Bader": 0.57}, "dipole_moment_D": 0.45, "highest_filled_level_eV": -5.46, "orbital_gap_eV": 4.66, "zero_point_energy_kJ_per_mol": 479.6, "entropy_at_298_K_J_per_mol_K": 417, "strongest_harmonic_infrared_bands_[cm⁻¹,km/mol]": [[810, 61], [1046, 18], [1529, 28], [3045, 34], [3129, 17]], "atoms_Å": "Ni 0.000 0.000 0.000; C 1.091 -0.938 1.515; C 0.506 -1.905 0.655; C 1.232 -2.958 -0.109; C -0.920 -1.791 0.770; C -1.208 -0.720 1.620; C 0.038 -0.159 2.052; H 2.147 -0.793 1.680; H 0.698 -3.227 -1.021; H 1.337 -3.866 0.492; H 2.233 -2.627 -0.388; H -1.636 -2.406 0.246; H -2.187 -0.347 1.876; H 0.148 0.686 2.714; C -0.120 1.916 -0.470; C -0.471 1.056 -1.530; C 0.501 0.104 -1.903; H -0.882 2.534 -0.011; H 0.894 2.296 -0.395; H -1.501 0.964 -1.860; H 1.551 0.381 -1.916; H 0.227 -0.704 -2.571"}}, {"species": "Ni(MeCp)", "name": "(methylcyclopentadienyl)nickel", "formula": "C6H7Ni", "spin": "doublet", "⟨S²⟩_in_ωB97M-V": 0.755, "spins_tried": ["doublet", "quartet"], "electronic_energies_of_other_low_spins_over_this_one_kJ_per_mol": {"quartet": {"ωB97M-V": 56.4, "PBE0-D3(BJ)": 30.1, "r²SCAN-D4": 10.7, "ωB97M(2)": 62.3}}, "starts_relaxed": {"by the learned potential": 50, "by DFT, until clearly higher": 2}, "in_PBE0-D3(BJ)": {"bonds_to_the_centre": [{"ligand": "MeCp", "count": 1, "binds": "by 5 of its 5 possible donor atoms", "distances_Å": {"Ni–C": [2.127, 2.127, 2.135, 2.146, 2.147]}, "sum_of_those_bonds'_orders": 0.92, "ligand's_intrinsic_charge_e": -0.81}], "centre's_charge_e": {"intrinsic": 0.81, "Bader": 0.53}, "centre's_intrinsic_spin_population": 0.88, "dipole_moment_D": 2.25, "highest_filled_level_eV": -4.89, "orbital_gap_eV": 2.83, "zero_point_energy_kJ_per_mol": 288.9, "entropy_at_298_K_J_per_mol_K": 355, "strongest_harmonic_infrared_bands_[cm⁻¹,km/mol]": [[803, 81], [827, 35], [1034, 20], [3039, 44], [3126, 17]], "atoms_Å": "Ni 0.000 0.000 0.000; C -0.885 -0.422 -1.909; C 0.213 0.476 -2.070; C 0.162 1.811 -2.738; C 1.393 -0.193 -1.623; C 1.017 -1.477 -1.145; C -0.393 -1.619 -1.322; H -1.904 -0.229 -2.210; H 0.942 2.476 -2.364; H -0.801 2.300 -2.583; H 0.307 1.713 -3.818; H 2.395 0.205 -1.671; H 1.683 -2.230 -0.751; H -0.973 -2.498 -1.086"}}, {"species": "allyl", "name": "allyl radical", "formula": "C3H5", "smiles": "[CH2]C=C", "spin": "doublet", "⟨S²⟩_in_ωB97M-V": 0.783}], "notes_on_the_results": {"doubts": ["ωB97M-V's reaction energy is 76 kJ/mol below CCSD(T)'s 378 (both electronic), so the main value is unsure.", "The reaction energy by ωB97M(2) lies 70 kJ/mol outside the range of ωB97M-V, PBE0-D3(BJ) and r²SCAN-D4. Either side may be wrong, as where one determinant describes a species badly.", "CCSD(T) is unsure for Ni(MeCp)(allyl), whose T1 diagnostic is 0.046.", "The DFT code warned of allyl in CCSD(T) (reference not lowest), so that method's value is less sure."]}, "run_times": ["search over shapes, conformers and spins, with the learned potential OrbMol-v2, 3 runs (8 to 22 atoms): 24 to 241 s each on 4 vCPUs (AMD EPYC, Intel Xeon).", "PBE0-D3(BJ) relaxations and vibrations, in the DFT code, 2 runs (14 to 22 atoms): 486 to 1,237 s each on 8 vCPUs (AMD EPYC).", "single points in four functionals, with PBE0's charges and bond orders, in the DFT code, 5 runs (14 to 22 atoms): 289 to 1,276 s each on 8 vCPUs (AMD EPYC).", "PBE0-D3(BJ) relaxations and vibrations, in the DFT code (8 atoms): 36 s on 4 vCPUs (AMD EPYC).", "single points in four functionals, with PBE0's charges and bond orders, in the DFT code, 2 runs (8 atoms): 14 to 47 s each on 4 vCPUs (AMD EPYC, Intel Xeon).", "CCSD(T) in a triple-zeta basis, and MP2 in a quadruple-zeta one, in the DFT code (22 atoms): 39 s on one H200.", "CCSD(T) in a triple-zeta basis, and MP2 in a quadruple-zeta one, in the DFT code, in which at least one calculation stopped for want of memory (14 atoms): 983 s on 16 vCPUs (AMD EPYC).", "CCSD(T) in a triple-zeta basis, and MP2 in a quadruple-zeta one, in the DFT code (14 atoms): 1,305 s on 32 vCPUs (AMD EPYC).", "CCSD(T) in a triple-zeta basis, and MP2 in a quadruple-zeta one, in the DFT code, 2 runs (8 atoms): 27 to 34 s each on 8 vCPUs (AMD EPYC).", "PBE0-D3(BJ) single points of the two unrelaxed fragments, in the DFT code (14 atoms): 23 s on 8 vCPUs (AMD EPYC).", "ωB97M-V relaxation and vibrations, in the DFT code (22 atoms): 1,085 s on 16 vCPUs (Intel Xeon).", "ωB97M-V relaxation and vibrations, in the DFT code (14 atoms): 453 s on 8 vCPUs (AMD EPYC).", "ωB97M-V relaxation and vibrations, in the DFT code (8 atoms): 108 s on 4 vCPUs (Intel Xeon)."]}